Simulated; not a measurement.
{"formula": "CaFe3O5", "space_group": "Cmcm", "property": "magnetic ordering temperature, exchange couplings and magnons", "method": {"name": "r²SCAN linear response, with a classical Monte Carlo", "program": "The DFT code and UppASD 6.0.2", "known_error": "On insulators it came within a fifth of the measured ordering temperature for 10 of 16 in our first test, but within a quarter for only 3 of 11 in a second, where it gave 0.5 to 5 times the measured one."}, "notes": ["The spins are turned slightly, with all the electrons free to relax, and the energy is mapped on E = −Σ J e·e over pairs of unit vectors, so a positive J favours parallel spins.", "The magnons are from linear spin-wave theory without anisotropy.", "The response is on a k-mesh of 80 points, with 372 empty bands and a smearing of 0.05 eV.", "The response leaves out the U with which the crystal was relaxed.", "The Curie–Weiss temperature is much rougher than an ordering temperature, and can have the wrong sign where couplings compete.", "A coupling's neighbours are the number of such pairs that an atom of its first site has, on average.", "For Cr, Mn, Fe and Ni, r²SCAN's couplings are about 1.1 to 1.7 times too strong (judging by Alaei et al., arXiv:2504.15764). Classical spins order too low, which partly hides that in the temperature.", "An element's sites are numbered as they come in the structure.", "The remaining notes are on the crystal's structure and ground state.", "In our tests on oxides, the gap in r²SCAN with a U missed measured ones by 0.5 eV on average, and was about as often too wide as too narrow.", "r²SCAN+U can choose the wrong magnetic order, or give one to a crystal that really has none."], "caution": "Some of these results are doubtful; see the notes after them.", "values": {"neel_temperature_K": null, "mean_field_temperature_K": 620, "curie_weiss_temperature_K": -450, "model_keeps_the_order": true, "magnon_bandwidth_meV": 100, "fastest_magnon_speed_km_per_s": 23, "slowest_magnon_speed_km_per_s": 10, "mean_spins_with_what_they_induce_μB": {"Fe1": 4.12, "Fe2": 4.66}, "chief_couplings": [{"pair": "Fe1–Fe1", "distance_Å": 3.03, "neighbours": 2, "spins": "opposed", "J_meV": 5.9}, {"pair": "Fe2–Fe2", "distance_Å": 3.03, "neighbours": 2, "spins": "opposed", "J_meV": 2.8}, {"pair": "Fe2–Fe2", "distance_Å": 3.18, "neighbours": 1, "spins": "parallel", "J_meV": 2.0}, {"pair": "Fe2–Fe2", "distance_Å": 3.18, "neighbours": 1, "spins": "opposed", "J_meV": -1.1}, {"pair": "Fe2–Fe2", "distance_Å": 3.52, "neighbours": 1, "spins": "opposed", "J_meV": -74.6}, {"pair": "Fe2–Fe2", "distance_Å": 6.06, "neighbours": 1, "spins": "parallel", "J_meV": -7.4}, {"pair": "Fe2–Fe2", "distance_Å": 6.06, "neighbours": 2, "spins": "parallel", "J_meV": -0.5}, {"pair": "Fe1–Fe2", "distance_Å": 3.03, "neighbours": 2, "spins": "parallel", "J_meV": 28.2}, {"pair": "Fe1–Fe2", "distance_Å": 3.13, "neighbours": 2, "spins": "opposed", "J_meV": -7.9}, {"pair": "Fe1–Fe2", "distance_Å": 3.13, "neighbours": 2, "spins": "parallel", "J_meV": -4.2}, {"pair": "Fe1–Fe2", "distance_Å": 4.29, "neighbours": 4, "spins": "opposed", "J_meV": -30.0}]}, "structure": {"cell": {"a": 3.032, "b": 10.109, "c": 12.584}, "sites": [["Ca", "4c", 0, 0.4785, 0.25], ["Fe", "4a", 0, 0, 0], ["Fe", "8f", 0, 0.2669, 0.6101], ["O", "4c", 0, 0.8074, 0.25], ["O", "8f", 0, 0.0969, 0.1357], ["O", "8f", 0, 0.3485, 0.0528]], "relaxed_in": "r²SCAN+U (U = 2.5 eV on Fe)", "starting_structure": "a measured one from the Crystallography Open Database"}, "measured": ["The measured magnetic order is antiferromagnetic, with ferromagnetic Fe trimers alternating along the 3.0 Å axis, at 5.5 K, by neutron diffraction, on a powder (Cassidy et al., Nature Communications, 2019).", "The measured Néel temperature is 289 K, by neutron diffraction, on a powder (Cassidy et al., Nature Communications, 2019).", "A real order can be non-collinear, or repeat over a longer distance than any of the few arrangements that are calculated."], "ground_state": {"method": "r²SCAN+U", "program": "dft", "energy_above_hull_meV_per_atom": 0, "magnetic_order": "antiferromagnetic"}, "notes_on_the_results": {"notes": ["In this calculation it is an insulator.", "All of one atom's couplings add up to: Fe1 +174, Fe2 +164 meV. In such a sum each counts as positive where it favours this order. The model fades them out between 7 and 14 Å, and each sum is of the faded ones, though the chief couplings are given whole. Pairs that the crystal's symmetry relates have different couplings in this order, which no Heisenberg model would give. The couplings are therefore averaged for all but the magnons, and then add up to: Fe1 +166, Fe2 +157 meV. In the model, parallel spins lie 137 meV per spin above this order, with the structure held.", "This order isn't quite stable in the model, but cooling it in UppASD finds nothing that is lower by a thousandth of its energy.", "In a classical Monte Carlo (UppASD) it orders at 242 K, against 620 K in mean field. In one direction the order has next to no stiffness, so the Monte Carlo's figure depends much on the shape of the sample that was simulated, and isn't given as a value.", "With the same couplings, quantum spins that all had one S would have mean-field and Curie–Weiss temperatures (S + 1)/S times as large as these classical ones. But the model's moments differ in size, and if the real spins do too, no such factor holds.", "The remaining notes are on the crystal's structure and ground state.", "The lowest calculated mixture of competing phases rests on the fitted energy of Fe, with which that metal's compounds are usually off by 0.1 eV for each of its atoms, and seldom by over 0.3. Alloys and other metal-rich compounds of Fe are left out in r²SCAN+U, and one of them might lower the mixture.", "In its magnetic order, a distortion shifts atoms by up to 0.01 Å, which is averaged out in the structure that is given."]}, "run_times": {"this_property": ["r²SCAN single point (36 atoms, 40 k-points, spin-polarised, light settings): 33 s on 16 vCPUs (Intel Xeon).", "r²SCAN single point with exchange couplings (36 atoms, 80 k-points, spin-polarised): 38 min on 16 vCPUs (AMD EPYC).", "UppASD, classical Heisenberg Monte Carlo temperature scan with the model's ground state and spin waves (12 spins and 2,132 couplings per cell, supercells of some thousands of spins): 23 s on 16 vCPUs (Intel Xeon).", "Together these used 10 vCPU-hours."]}}